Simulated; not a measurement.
{"formula": "Ba3ZnB5O10(PO4)", "space_group": "Pmn2_1", "property": "Raman spectrum", "method": {"name": "harmonic modes at Γ, from force constants, Born charges and Raman tensors by perturbation theory in r²SCAN, with Placzek's formula for a powder's areas at 532 nm and 300 K, off resonance", "program": "The DFT code, with our own scripts for the modes, their symmetries and their areas", "known_error": "In our tests on 40 insulators, half of 110 measured Raman lines were met within 1.4%, and nine in ten within 7%; the line of largest area was the one that is measured strongest in 8 of 10 crystals (whose spectra we took from memory), and no efficiency was set against a measured one."}, "notes": ["Strongest means of largest area. Widths aren't calculated, and a narrow line may stand taller.", "Only a few kinds of bond are examined in naming a mode's motion, so it may also stretch others.", "Stability away from Γ wasn't calculated.", "The remaining notes are on the crystal's structure and ground state.", "The gap in r²SCAN is typically 20 to 30% too narrow, by our tests."], "values": {"lines_allowed_by_symmetry": 141, "strongest_line_cm-1": 926, "strongest_line_percent_of_area": 16, "strongest_line_efficiency_1e-9_per_cm_per_sr": 17, "total_efficiency_1e-9_per_cm_per_sr": 110, "lines": [{"frequency_cm-1": 48, "symmetry": "A1", "area_percent_of_strongest": null, "kinetic_energy_and_motion": "Ba 84%"}, {"frequency_cm-1": 59, "symmetry": "A2", "area_percent_of_strongest": "<1", "kinetic_energy_and_motion": "Ba 97%"}, {"frequency_cm-1": 70, "symmetry": "A1", "area_percent_of_strongest": 10, "kinetic_energy_and_motion": "Ba 78%"}, {"frequency_cm-1": 71, "symmetry": "B1", "area_percent_of_strongest": 4, "kinetic_energy_and_motion": "Ba 94%"}, {"frequency_cm-1": 72, "symmetry": "B2", "area_percent_of_strongest": 1, "kinetic_energy_and_motion": "Ba 76%"}, {"frequency_cm-1": 78, "symmetry": "A2", "area_percent_of_strongest": "<1", "kinetic_energy_and_motion": "Ba 93%"}, {"frequency_cm-1": 78, "symmetry": "A1", "area_percent_of_strongest": 9, "kinetic_energy_and_motion": "Ba 83%"}, {"frequency_cm-1": 84, "symmetry": "B2", "area_percent_of_strongest": "<1", "kinetic_energy_and_motion": "Ba 51%, O 22%, Zn 18%"}, {"frequency_cm-1": 87, "symmetry": "A1", "area_percent_of_strongest": 16, "kinetic_energy_and_motion": "Ba 73%, O 15%"}, {"frequency_cm-1": 89, "symmetry": "B1", "area_percent_of_strongest": "<1", "kinetic_energy_and_motion": "Ba 95%"}, {"frequency_cm-1": 92, "symmetry": "B1", "area_percent_of_strongest": 3, "kinetic_energy_and_motion": "Ba 56%, O 25%"}, {"frequency_cm-1": 95, "symmetry": "B2", "area_percent_of_strongest": 2, "kinetic_energy_and_motion": "Ba 84%"}, {"frequency_cm-1": 99, "symmetry": "A2", "area_percent_of_strongest": "<1", "kinetic_energy_and_motion": "Ba 87%"}, {"frequency_cm-1": 100, "symmetry": "A2", "area_percent_of_strongest": "<1", "kinetic_energy_and_motion": "Ba 95%"}, {"frequency_cm-1": 109, "symmetry": "A1", "area_percent_of_strongest": 3, "kinetic_energy_and_motion": "Ba 45%, Zn 27%, O 22%"}, {"frequency_cm-1": 110, "symmetry": "B2", "area_percent_of_strongest": 3, "kinetic_energy_and_motion": "Ba 48%, O 26%, Zn 23%"}, {"frequency_cm-1": 118, "symmetry": "B1", "area_percent_of_strongest": 15, "kinetic_energy_and_motion": "Ba 54%, O 33%"}, {"frequency_cm-1": 119, "symmetry": "A1", "area_percent_of_strongest": 7, "kinetic_energy_and_motion": "Zn 44%, O 33%"}, {"frequency_cm-1": 119, "symmetry": "B2", "area_percent_of_strongest": 7, "kinetic_energy_and_motion": "Ba 59%, Zn 34%"}, {"frequency_cm-1": 130, "symmetry": "A2", "area_percent_of_strongest": 2, "kinetic_energy_and_motion": "O 70%"}, {"frequency_cm-1": 137, "symmetry": "B1", "area_percent_of_strongest": 17, "kinetic_energy_and_motion": "O 55%, Zn 24%"}, {"frequency_cm-1": 140, "symmetry": "B2", "area_percent_of_strongest": 2, "kinetic_energy_and_motion": "Ba 59%, O 25%"}, {"frequency_cm-1": 141, "symmetry": "A2", "area_percent_of_strongest": 1, "kinetic_energy_and_motion": "O 74%"}, {"frequency_cm-1": 149, "symmetry": "A2", "area_percent_of_strongest": "<1", "kinetic_energy_and_motion": "O 74%, Zn 19%"}, {"frequency_cm-1": 149, "symmetry": "A1", "area_percent_of_strongest": 13, "kinetic_energy_and_motion": "O 67%, Zn 17%"}, {"frequency_cm-1": 150, "symmetry": "B1", "area_percent_of_strongest": 9, "kinetic_energy_and_motion": "O 90%"}, {"frequency_cm-1": 151, "symmetry": "A1", "area_percent_of_strongest": 13, "kinetic_energy_and_motion": "O 63%"}, {"frequency_cm-1": 154, "symmetry": "B2", "area_percent_of_strongest": 3, "kinetic_energy_and_motion": "O 54%, Ba 20%, P 19%"}, {"frequency_cm-1": 157, "symmetry": "A2", "area_percent_of_strongest": "<1", "kinetic_energy_and_motion": "O 62%, Zn 25%"}, {"frequency_cm-1": 163, "symmetry": "A1", "area_percent_of_strongest": 5, "kinetic_energy_and_motion": "O 59%, Ba 22%"}, {"frequency_cm-1": 170, "symmetry": "A2", "area_percent_of_strongest": "<1", "kinetic_energy_and_motion": "O 68%, P 16%"}, {"frequency_cm-1": 171, "symmetry": "B1", "area_percent_of_strongest": 14, "kinetic_energy_and_motion": "O 88%"}, {"frequency_cm-1": 173, "symmetry": "B2", "area_percent_of_strongest": 4, "kinetic_energy_and_motion": "O 74%, Zn 19%"}, {"frequency_cm-1": 181, "symmetry": "A2", "area_percent_of_strongest": "<1", "kinetic_energy_and_motion": "O 95%"}, {"frequency_cm-1": 182, "symmetry": "B1", "area_percent_of_strongest": 4, "kinetic_energy_and_motion": "O 60%, Ba 22%"}, {"frequency_cm-1": 185, "symmetry": "A1", "area_percent_of_strongest": 6, "kinetic_energy_and_motion": "O 54%, Ba 17%, P 16%"}, {"frequency_cm-1": 186, "symmetry": "B2", "area_percent_of_strongest": 2, "kinetic_energy_and_motion": "O 54%, Ba 17%, P 16%"}, {"frequency_cm-1": 189, "symmetry": "B1", "area_percent_of_strongest": "<1", "kinetic_energy_and_motion": "O 97%"}, {"frequency_cm-1": 189, "symmetry": "B2", "area_percent_of_strongest": 2, "kinetic_energy_and_motion": "O 66%, Zn 15%"}, {"frequency_cm-1": 204, "symmetry": "A1", "area_percent_of_strongest": 12, "kinetic_energy_and_motion": "O 76%"}, {"frequency_cm-1": 209, "symmetry": "B2", "area_percent_of_strongest": 2, "kinetic_energy_and_motion": "O 58%, Zn 15%"}, {"frequency_cm-1": 209, "symmetry": "A2", "area_percent_of_strongest": "<1", "kinetic_energy_and_motion": "O 96%"}, {"frequency_cm-1": 209, "symmetry": "B1", "area_percent_of_strongest": 4, "kinetic_energy_and_motion": "O 87%"}, {"frequency_cm-1": 210, "symmetry": "A1", "area_percent_of_strongest": 3, "kinetic_energy_and_motion": "O 68%, Ba 15%"}, {"frequency_cm-1": 217, "symmetry": "A1", "area_percent_of_strongest": 11, "kinetic_energy_and_motion": "O 75%"}, {"frequency_cm-1": 217, "symmetry": "B2", "area_percent_of_strongest": 4, "kinetic_energy_and_motion": "O 86%"}, {"frequency_cm-1": 218, "symmetry": "B1", "area_percent_of_strongest": 3, "kinetic_energy_and_motion": "O 62%, Zn 23%"}, {"frequency_cm-1": 231, "symmetry": "A2", "area_percent_of_strongest": 11, "kinetic_energy_and_motion": "O 71%"}, {"frequency_cm-1": 258, "symmetry": "A2", "area_percent_of_strongest": 4, "kinetic_energy_and_motion": "O 81%, B 15%"}, {"frequency_cm-1": 274, "symmetry": "A1", "area_percent_of_strongest": 21, "kinetic_energy_and_motion": "O 83%"}, {"frequency_cm-1": 285, "symmetry": "B2", "area_percent_of_strongest": 2, "kinetic_energy_and_motion": "O 80%"}, {"frequency_cm-1": 290, "symmetry": "B1", "area_percent_of_strongest": 5, "kinetic_energy_and_motion": "O 89%"}, {"frequency_cm-1": 302, "symmetry": "B2", "area_percent_of_strongest": "<1", "kinetic_energy_and_motion": "O 81%, B 19%"}, {"frequency_cm-1": 302, "symmetry": "B1", "area_percent_of_strongest": 1, "kinetic_energy_and_motion": "O 89%"}, {"frequency_cm-1": 322, "symmetry": "B2", "area_percent_of_strongest": "<1", "kinetic_energy_and_motion": "O 88%"}, {"frequency_cm-1": 332, "symmetry": "A2", "area_percent_of_strongest": "<1", "kinetic_energy_and_motion": "O 89%"}, {"frequency_cm-1": 333, "symmetry": "A1", "area_percent_of_strongest": 39, "kinetic_energy_and_motion": "O 84%, B 15%"}, {"frequency_cm-1": 344, "symmetry": "A2", "area_percent_of_strongest": "<1", "kinetic_energy_and_motion": "O 85%"}, {"frequency_cm-1": 353, "symmetry": "B1", "area_percent_of_strongest": "<1", "kinetic_energy_and_motion": "O 86%"}, {"frequency_cm-1": 363, "symmetry": "B2", "area_percent_of_strongest": 1, "kinetic_energy_and_motion": "O 84%"}, {"frequency_cm-1": 377, "symmetry": "A1", "area_percent_of_strongest": 7, "kinetic_energy_and_motion": "O 86%"}, {"frequency_cm-1": 392, "symmetry": "A1", "area_percent_of_strongest": 2, "kinetic_energy_and_motion": "O 92%"}, {"frequency_cm-1": 402, "symmetry": "A2", "area_percent_of_strongest": "<1", "kinetic_energy_and_motion": "O 82%"}, {"frequency_cm-1": 402, "symmetry": "B1", "area_percent_of_strongest": "<1", "kinetic_energy_and_motion": "O 82%"}, {"frequency_cm-1": 409, "symmetry": "B2", "area_percent_of_strongest": "<1", "kinetic_energy_and_motion": "O 80%"}, {"frequency_cm-1": 421, "symmetry": "B2", "area_percent_of_strongest": 2, "kinetic_energy_and_motion": "O 93%"}, {"frequency_cm-1": 428, "symmetry": "A2", "area_percent_of_strongest": "<1", "kinetic_energy_and_motion": "O 100%"}, {"frequency_cm-1": 428, "symmetry": "A1", "area_percent_of_strongest": 18, "kinetic_energy_and_motion": "O 98%"}, {"frequency_cm-1": 435, "symmetry": "B2", "area_percent_of_strongest": "<1", "kinetic_energy_and_motion": "O 84%"}, {"frequency_cm-1": 451, "symmetry": "B1", "area_percent_of_strongest": 17, "kinetic_energy_and_motion": "O 100%"}, {"frequency_cm-1": 452, "symmetry": "A1", "area_percent_of_strongest": 21, "kinetic_energy_and_motion": "O 78%"}, {"frequency_cm-1": 460, "symmetry": "A2", "area_percent_of_strongest": "<1", "kinetic_energy_and_motion": "O 82%, B 17%"}, {"frequency_cm-1": 508, "symmetry": "B1", "area_percent_of_strongest": "<1", "kinetic_energy_and_motion": "O 81%, B 19%"}, {"frequency_cm-1": 523, "symmetry": "B2", "area_percent_of_strongest": 1, "kinetic_energy_and_motion": "O 81%, B 16%"}, {"frequency_cm-1": 529, "symmetry": "A2", "area_percent_of_strongest": "<1", "kinetic_energy_and_motion": "O 77%, B 21%"}, {"frequency_cm-1": 530, "symmetry": "A1", "area_percent_of_strongest": 2, "kinetic_energy_and_motion": "O 88%"}, {"frequency_cm-1": 548, "symmetry": "A1", "area_percent_of_strongest": 3, "kinetic_energy_and_motion": "O 81%, B 15%"}, {"frequency_cm-1": 550, "symmetry": "B2", "area_percent_of_strongest": "<1", "kinetic_energy_and_motion": "O 78%, P 22%"}, {"frequency_cm-1": 550, "symmetry": "A1", "area_percent_of_strongest": 3, "kinetic_energy_and_motion": "O 79%, P 19%"}, {"frequency_cm-1": 563, "symmetry": "B1", "area_percent_of_strongest": "<1", "kinetic_energy_and_motion": "O 76%, P 23%"}, {"frequency_cm-1": 577, "symmetry": "A1", "area_percent_of_strongest": 3, "kinetic_energy_and_motion": "O 74%, P 25%"}, {"frequency_cm-1": 578, "symmetry": "B1", "area_percent_of_strongest": 3, "kinetic_energy_and_motion": "O 62%, B 37%"}, {"frequency_cm-1": 580, "symmetry": "A2", "area_percent_of_strongest": 2, "kinetic_energy_and_motion": "O 81%, P 18%"}, {"frequency_cm-1": 582, "symmetry": "B2", "area_percent_of_strongest": 1, "kinetic_energy_and_motion": "O 81%"}, {"frequency_cm-1": 585, "symmetry": "B2", "area_percent_of_strongest": 1, "kinetic_energy_and_motion": "O 80%"}, {"frequency_cm-1": 621, "symmetry": "A1", "area_percent_of_strongest": 6, "kinetic_energy_and_motion": "O 85%"}, {"frequency_cm-1": 626, "symmetry": "B1", "area_percent_of_strongest": 1, "kinetic_energy_and_motion": "O 87%"}, {"frequency_cm-1": 638, "symmetry": "B2", "area_percent_of_strongest": "<1", "kinetic_energy_and_motion": "O 83%, B 17%"}, {"frequency_cm-1": 643, "symmetry": "A2", "area_percent_of_strongest": "<1", "kinetic_energy_and_motion": "O 71%, B 29%"}, {"frequency_cm-1": 661, "symmetry": "B2", "area_percent_of_strongest": "<1", "kinetic_energy_and_motion": "O 64%, B 35%"}, {"frequency_cm-1": 690, "symmetry": "B1", "area_percent_of_strongest": "<1", "kinetic_energy_and_motion": "O 67%, B 33%"}, {"frequency_cm-1": 703, "symmetry": "A1", "area_percent_of_strongest": 5, "kinetic_energy_and_motion": "B 72%, O 28%"}, {"frequency_cm-1": 709, "symmetry": "B2", "area_percent_of_strongest": 2, "kinetic_energy_and_motion": "B 58%, O 42%"}, {"frequency_cm-1": 709, "symmetry": "A1", "area_percent_of_strongest": 3, "kinetic_energy_and_motion": "B 66%, O 34%"}, {"frequency_cm-1": 711, "symmetry": "A2", "area_percent_of_strongest": "<1", "kinetic_energy_and_motion": "B 79%, O 21%"}, {"frequency_cm-1": 717, "symmetry": "A2", "area_percent_of_strongest": "<1", "kinetic_energy_and_motion": "O 78%, B 22%"}, {"frequency_cm-1": 718, "symmetry": "B1", "area_percent_of_strongest": 1, "kinetic_energy_and_motion": "B 75%, O 24%"}, {"frequency_cm-1": 728, "symmetry": "B2", "area_percent_of_strongest": "<1", "kinetic_energy_and_motion": "B 68%, O 32%"}, {"frequency_cm-1": 743, "symmetry": "A1", "area_percent_of_strongest": 13, "kinetic_energy_and_motion": "O 73%, B 27%"}, {"frequency_cm-1": 745, "symmetry": "B2", "area_percent_of_strongest": 1, "kinetic_energy_and_motion": "O 83%, B 17%"}, {"frequency_cm-1": 752, "symmetry": "A1", "area_percent_of_strongest": 1, "kinetic_energy_and_motion": "O 90%"}, {"frequency_cm-1": 781, "symmetry": "A2", "area_percent_of_strongest": "<1", "kinetic_energy_and_motion": "O 84%, B 15%"}, {"frequency_cm-1": 792, "symmetry": "B1", "area_percent_of_strongest": "<1", "kinetic_energy_and_motion": "O 68%, B 32%"}, {"frequency_cm-1": 854, "symmetry": "A1", "area_percent_of_strongest": "<1", "kinetic_energy_and_motion": "O 56%, B 44%"}, {"frequency_cm-1": 858, "symmetry": "B1", "area_percent_of_strongest": "<1", "kinetic_energy_and_motion": "O 60%, B 40%; stretches B–O"}, {"frequency_cm-1": 886, "symmetry": "A2", "area_percent_of_strongest": "<1", "kinetic_energy_and_motion": "B 73%, O 27%; stretches B–O"}, {"frequency_cm-1": 890, "symmetry": "B2", "area_percent_of_strongest": "<1", "kinetic_energy_and_motion": "O 66%, B 33%"}, {"frequency_cm-1": 897, "symmetry": "B1", "area_percent_of_strongest": "<1", "kinetic_energy_and_motion": "B 62%, O 38%; stretches B–O"}, {"frequency_cm-1": 899, "symmetry": "B2", "area_percent_of_strongest": "<1", "kinetic_energy_and_motion": "B 52%, O 48%; stretches B–O"}, {"frequency_cm-1": 902, "symmetry": "A2", "area_percent_of_strongest": "<1", "kinetic_energy_and_motion": "B 62%, O 38%; stretches B–O"}, {"frequency_cm-1": 914, "symmetry": "A1", "area_percent_of_strongest": 2, "kinetic_energy_and_motion": "B 72%, O 28%; stretches B–O"}, {"frequency_cm-1": 926, "symmetry": "A1", "area_percent_of_strongest": 100, "kinetic_energy_and_motion": "O 99%"}, {"frequency_cm-1": 926, "symmetry": "B2", "area_percent_of_strongest": 8, "kinetic_energy_and_motion": "O 99%"}, {"frequency_cm-1": 979, "symmetry": "B1", "area_percent_of_strongest": "<1", "kinetic_energy_and_motion": "B 52%, O 48%; stretches B–O"}, {"frequency_cm-1": 1005, "symmetry": "A1", "area_percent_of_strongest": 12, "kinetic_energy_and_motion": "O 65%, B 21%"}, {"frequency_cm-1": 1007, "symmetry": "B2", "area_percent_of_strongest": 3, "kinetic_energy_and_motion": "O 59%, P 39%"}, {"frequency_cm-1": 1009, "symmetry": "A1", "area_percent_of_strongest": 12, "kinetic_energy_and_motion": "O 63%, P 27%"}, {"frequency_cm-1": 1010, "symmetry": "A2", "area_percent_of_strongest": "<1", "kinetic_energy_and_motion": "O 62%, B 29%; stretches B–O"}, {"frequency_cm-1": 1015, "symmetry": "B1", "area_percent_of_strongest": 2, "kinetic_energy_and_motion": "O 54%, P 45%"}, {"frequency_cm-1": 1028, "symmetry": "A2", "area_percent_of_strongest": "<1", "kinetic_energy_and_motion": "O 66%, P 30%"}, {"frequency_cm-1": 1033, "symmetry": "B2", "area_percent_of_strongest": "<1", "kinetic_energy_and_motion": "O 72%, B 22%; stretches B–O"}, {"frequency_cm-1": 1040, "symmetry": "A1", "area_percent_of_strongest": 4, "kinetic_energy_and_motion": "O 57%, P 29%"}, {"frequency_cm-1": 1057, "symmetry": "B2", "area_percent_of_strongest": 3, "kinetic_energy_and_motion": "O 56%, P 36%"}, {"frequency_cm-1": 1057, "symmetry": "A1", "area_percent_of_strongest": 2, "kinetic_energy_and_motion": "O 58%, B 28%; stretches B–O"}, {"frequency_cm-1": 1071, "symmetry": "B2", "area_percent_of_strongest": "<1", "kinetic_energy_and_motion": "B 77%, O 21%; stretches B–O"}, {"frequency_cm-1": 1084, "symmetry": "A2", "area_percent_of_strongest": "<1", "kinetic_energy_and_motion": "O 65%, B 29%; stretches B–O"}, {"frequency_cm-1": 1093, "symmetry": "B1", "area_percent_of_strongest": "<1", "kinetic_energy_and_motion": "O 69%, B 30%; stretches B–O"}, {"frequency_cm-1": 1121, "symmetry": "B2", "area_percent_of_strongest": 2, "kinetic_energy_and_motion": "O 55%, B 43%; stretches B–O"}, {"frequency_cm-1": 1129, "symmetry": "A1", "area_percent_of_strongest": 10, "kinetic_energy_and_motion": "O 50%, B 49%; stretches B–O"}, {"frequency_cm-1": 1212, "symmetry": "A2", "area_percent_of_strongest": "<1", "kinetic_energy_and_motion": "B 76%, O 24%; stretches B–O"}, {"frequency_cm-1": 1225, "symmetry": "A1", "area_percent_of_strongest": 2, "kinetic_energy_and_motion": "B 75%, O 25%; stretches B–O"}, {"frequency_cm-1": 1246, "symmetry": "B1", "area_percent_of_strongest": "<1", "kinetic_energy_and_motion": "B 75%, O 25%; stretches B–O"}, {"frequency_cm-1": 1303, "symmetry": "B2", "area_percent_of_strongest": "<1", "kinetic_energy_and_motion": "B 68%, O 32%; stretches B–O"}, {"frequency_cm-1": 1325, "symmetry": "A2", "area_percent_of_strongest": "<1", "kinetic_energy_and_motion": "B 72%, O 28%; stretches B–O"}, {"frequency_cm-1": 1343, "symmetry": "B1", "area_percent_of_strongest": "<1", "kinetic_energy_and_motion": "B 66%, O 34%; stretches B–O"}, {"frequency_cm-1": 1360, "symmetry": "A1", "area_percent_of_strongest": 5, "kinetic_energy_and_motion": "B 75%, O 25%; stretches B–O"}, {"frequency_cm-1": 1371, "symmetry": "B2", "area_percent_of_strongest": 1, "kinetic_energy_and_motion": "B 72%, O 28%; stretches B–O"}, {"frequency_cm-1": 1390, "symmetry": "B1", "area_percent_of_strongest": "<1", "kinetic_energy_and_motion": "B 73%, O 27%; stretches B–O"}, {"frequency_cm-1": 1404, "symmetry": "A2", "area_percent_of_strongest": 1, "kinetic_energy_and_motion": "B 71%, O 29%; stretches B–O"}, {"frequency_cm-1": 1421, "symmetry": "A1", "area_percent_of_strongest": 8, "kinetic_energy_and_motion": "B 71%, O 29%; stretches B–O"}, {"frequency_cm-1": 1439, "symmetry": "B2", "area_percent_of_strongest": 1, "kinetic_energy_and_motion": "B 72%, O 28%; stretches B–O"}], "optical_modes_by_where_symmetry_allows_them": {"Raman": "32A2", "Raman and infrared": "39A1 + 31B1 + 39B2"}, "mean_electronic_permittivity": 2.88}, "structure": {"cell": {"a": 10.372, "b": 7.083, "c": 8.222}, "sites": [["Ba", "2a", 0, 0.0286, 0], ["Ba", "4b", 0.2305, 0.4357, 0.2133], ["Zn", "2a", 0, 0.2406, 0.6081], ["B", "2a", 0, 0.5927, 0.4352], ["B", "4b", 0.1224, 0.8989, 0.4503], ["B", "4b", 0.2377, 0.0523, 0.7006], ["P", "2a", 0, 0.5663, 0.9362], ["O", "2a", 0, 0.3895, 0.0456], ["O", "2a", 0, 0.4025, 0.4178], ["O", "2a", 0, 0.5208, 0.7536], ["O", "2a", 0, 0.9708, 0.5102], ["O", "4b", 0.1157, 0.689, 0.4334], ["O", "4b", 0.1231, 0.6812, 0.9762], ["O", "4b", 0.1538, 0.1898, 0.7386], ["O", "4b", 0.1538, 0.9878, 0.2929], ["O", "4b", 0.2276, 0.9303, 0.5688]], "relaxed_in": "r²SCAN", "starting_structure": "a calculated one from the Materials Project"}, "ground_state": {"method": "r²SCAN", "program": "dft", "energy_above_hull_meV_per_atom": 0, "magnetic_order": "none"}, "notes_on_the_results": {"notes": ["Its lines under 50 cm⁻¹ aren't counted among the strongest, in the shares or in the efficiencies. They lie close to the laser's own line, and their areas go nearly as the inverse square of an unsure frequency. As calculated, and in percent of the strongest line above 50 cm⁻¹, the area is 2 at 48 cm⁻¹.", "In the vibration at 926 cm⁻¹, with the largest move of an atom taken as 0.1 Å, the first-order changes of length include +0.07 to +0.11 Å for P–O (1.54 to 1.55 Å long), −0.06 to 0.00 Å for Zn–O (1.94 to 2.32 Å long, and changing most at 2.32) and −0.06 to 0.00 Å for Ba–O (2.58 to 2.94 Å long, and changing most at 2.58).", "For the three strongest lines above 50 cm⁻¹, the sites with at least 15% of the kinetic energy are: O6 (59%), O1 (20%) and O3 (20%) in the A1 line at 926 cm⁻¹; O7 (20%), O5 (16%) and O2 (15%) in the A1 line at 333 cm⁻¹; O9 (26%), O7 (19%) and O4 (18%) in the A1 line at 274 cm⁻¹. An element's sites are numbered in the structure's order.", "Polar modes are given at their transverse frequencies, with only the Raman area that is scattered within about 15 cm⁻¹ of those. Their longitudinal and oblique waves scatter at other frequencies, up to 1462 cm⁻¹, and are left out of the lines, the total and the shares."]}, "run_times": {"this_property": ["r²SCAN DFPT Γ-point phonons, permittivity and Born charges with their ground state (48 atoms, 24 k-points, further k-points of its own for the field's response): 4.1 min on 16 vCPUs (AMD EPYC).", "r²SCAN DFPT Raman tensors and χ⁽²⁾ with their ground state (48 atoms, 12 k-points, 18-point k-mesh for the density and further k-points of its own for the field's response): 4.0 min on 16 vCPUs (AMD EPYC).", "Together these used 2.2 vCPU-hours."]}}